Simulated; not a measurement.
{"formula": "Hf4AlSnN2", "space_group": "P-6m2", "property": "optical response and colour of a metal", "method": {"name": "r²SCAN", "program": "dft", "known_error": "In our tests on 21 metals, its reflectance near 633 nm missed the measured one by 4 percentage points in the median, but by 19 to 28 in copper, TiN and AuAl₂, and in an earlier test by 38 in VN."}, "notes": ["The spectrum is that of independent particles, without local fields or spin–orbit coupling. The free electrons' damping isn't calculated, but taken as 0.1 eV. The transitions between bands are smeared by 0.1 eV, and their lifetimes, which would smooth peaks and dips, are left out.", "A reflectance is a flat surface's at normal incidence, and the colour is that of its mirror reflection in daylight. They and ε are means over polarisations. The film is free-standing and has that mean ε, and the sunlight is AM1.5G. The sphere is far smaller than the wavelength, and a value for a range is a mean over photon energy. The dip is the lowest clear local minimum from 390 to 750 nm, and its place is only rough.", "The lowest plasmon is taken as the first energy at which ε₁ rises through zero with an ε₂ under 2, or under 5 if that zero is sharp. The strongest peak of energy loss can lie far higher. Over 8 eV ε₁ often grazes zero, so the plasmon can be many eV wide, and another zero could have counted. Its energy hasn't been tested against measurement."], "structure": {"cell": {"a": 3.212, "c": 14.4}, "sites": [["Hf", "2g", 0, 0, 0.3346], ["Hf", "2h", "1/3", "2/3", 0.1579], ["Al", "1a", 0, 0, 0], ["Sn", "1d", "1/3", "2/3", 0.5], ["N", "2i", "2/3", "1/3", 0.2453]], "relaxed_in": "r²SCAN", "starting_structure": "a calculated one from the Open Quantum Materials Database"}, "values": {"unscreened_plasma_energy_of_free_electrons_eV": 4.51, "least_unscreened_plasma_energy_over_polarisations_eV": 2.98, "polarisation_of_plasmon_and_onset": "across c", "lowest_plasmon_eV": 16.71, "interband_onset_eV": null, "reflectance_percent": {"450 nm": 54, "550 nm": 49, "633 nm": 50, "650 nm": 51}, "permittivity_at_633_nm": {"ε1": 2.3, "ε2": 18}, "dip_in_reflectance": {"wavelength_nm": 570, "reflectance_percent": 48}, "interband_ε2": {"0.5 eV": 44, "0.75 eV": 36, "1 eV": 27, "1.25 eV": 30, "1.5 eV": 22, "2 eV": 17, "3 eV": 17, "5 eV": 6.8}, "colour_CIELAB": {"L*": 76, "a*": 0, "b*": -4, "C*": 4}, "sunlight_absorbed_by_an_opaque_piece_percent": 43, "daylight_through_a_10_nm_film_percent": 23, "width_of_hyperbolic_range_eV": 0.0, "absorption_of_a_small_sphere_in_water_um2_per_um3": {"400 to 700 nm": 13, "700 to 1350 nm": 5.7}, "mean_interband_ε2_from_800_to_2500_nm": 31}, "ground_state": {"method": "r²SCAN", "program": "dft", "energy_above_hull_meV_per_atom": 69, "magnetic_order": "none"}, "notes_on_the_results": {"notes": ["The free electrons' plasma energy is 4.51 eV (5.1 across c and 3.0 along c). The plasmon is given for light polarised across c, where the crystal conducts best. That polarisation's ε₁ first rises through zero at 1.87 eV, but with an ε₂ of 18 that is too damped to count as a plasmon. The lowest zero that is sharp, or has little loss, is the plasmon at 16.71 eV.", "Up to 8 eV, the mean ε₂ of the transitions between bands has a local peak of 22 at 2.5 eV. For light polarised across c, the ε₂ of the transitions between bands is already over 1 at 0.3 eV, the lowest energy that is looked at, so no onset is given. A clear window, in which it stays under 1 just above the plasmon, is looked for only where the plasmon lies under 5 eV.", "The absorption of a small sphere of it in water has no strong, clear peak between 0.5 and 5 eV, but rises to 64 μm² per μm³ by 5 eV. The sphere's plasmon needs ε₁ near −3.5 and a small ε₂.", "From 0.98 eV to 1.86 eV, ε₁ is negative for one polarisation and positive for another, and that is the widest of several such stretches. But to count as hyperbolic it has to be larger in size than ε₂ in both, and no such range is 0.05 eV wide. Within that stretch it comes nearest at 1.37 eV, where ε is −8.4 + 29i across c and 6.9 + 24i along c."]}, "run_times": {"this_property": ["r²SCAN single point with independent-particle optics (8 atoms, 588 k-points, 127 bands, k·p interpolation between the k-points): 91 s on 4 vCPUs (AMD EPYC)."]}}